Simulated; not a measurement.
{"formula": "AuInZrS3", "space_group": "Cmcm", "property": "Mössbauer parameters", "of": {"nucleus": "197Au"}, "method": {"name": "r²SCAN", "program": "dft", "known_error": "Those of linear gold(I) were 11 to 38% too small, and those of square-planar gold(III) up to 1.9 mm/s off, most of all where the measured one is near zero."}, "notes": ["Spin–orbit coupling is left out, which can move the gradients at and beside Au and In. In our tests it moved some heavy elements' by next to nothing, and Bi's in Bi₂Se₃ by over half."], "caution": "The crystal's structure or ground state is in some doubt; see the notes after the results.", "values": {"sites": {"Au": {"isomer_shift_mm_per_s": null, "quadrupole_splitting_mm_per_s": -3.01, "Vzz_1e21_V_per_m2": -27.5, "asymmetry": 0.44, "Vzz_axis": "along c"}}}, "structure": {"cell": {"a": 3.697, "b": 14.765, "c": 10.046}, "sites": [["Au", "4c", 0, 0.3187, 0.25], ["In", "4c", 0, 0.6782, 0.25], ["Zr", "4a", 0, 0, 0], ["S", "4c", 0, 0.045, 0.25], ["S", "8f", 0, 0.3805, 0.0288]], "relaxed_in": "r²SCAN", "starting_structure": "a calculated one from the Open Quantum Materials Database"}, "ground_state": {"method": "r²SCAN", "program": "dft", "energy_above_hull_meV_per_atom": 105, "magnetic_order": "none"}, "notes_on_the_results": {"notes": ["The parameters are for atoms at rest. Velocities are for the γ ray of 77.3 keV. The splitting has the sign of eQVzz, for the ground level's tabulated quadrupole moment Q of +547 mb (Stone, IAEA, INDC(NDS)-0833, 2021).", "At Au the isomer shift comes out as +0.44 mm/s.", "By Löwdin's projections in the DFT code, Au's d orbitals hold 9.68 electrons, and dxy + dx²−y² − (dxz + dyz)/2 − dz² is +0.08, with z along the axis of Vzz. These counts move charge from anions to cations, so they compare only between sites with like neighbours, and to about 0.03 electron. A positive imbalance makes Vzz more positive, but uneven p orbitals, which aren't counted, often outweigh it.", "The isomer shift is against a source in Pt, from the density at the nucleus by a straight line that is fitted to the measured shifts of 12 sites. It misses those by nearly a fifth of their range, so the shift isn't given as a value.", "The remaining notes are on the crystal's structure and ground state.", "In r²SCAN, a gap as narrow as this crystal's is often half the real one, or less."]}, "run_times": {"this_property": ["r²SCAN single point with electric field gradients (12 atoms, 144 k-points): 13 s on 4 vCPUs (Intel Xeon).", "r²SCAN single point (12 atoms, 144 k-points): 22 s on 4 vCPUs (AMD EPYC).", "Together these used 2.3 vCPU-minutes."]}}